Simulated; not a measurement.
{"formula": "TaV8W3", "space_group": "P3m1", "property": "optical response and colour of a metal", "method": {"name": "r²SCAN", "program": "dft", "known_error": "In our tests on 21 metals, its reflectance near 633 nm missed the measured one by 4 percentage points in the median, but by 19 to 28 in copper, TiN and AuAl₂, and in an earlier test by 38 in VN."}, "notes": ["The spectrum is that of independent particles, without local fields or spin–orbit coupling. The free electrons' damping isn't calculated, but taken as 0.1 eV. The transitions between bands are smeared by 0.1 eV, and their lifetimes, which would smooth peaks and dips, are left out.", "A reflectance is a flat surface's at normal incidence, and the colour is that of its mirror reflection in daylight. They and ε are means over polarisations. The film is free-standing and has that mean ε, and the sunlight is AM1.5G. The sphere is far smaller than the wavelength, and a value for a range is a mean over photon energy.", "The lowest plasmon is taken as the first energy at which ε₁ rises through zero with an ε₂ under 2, or under 5 if that zero is sharp. The strongest peak of energy loss can lie far higher. Over 8 eV ε₁ often grazes zero, so the plasmon can be many eV wide, and another zero could have counted. Its energy hasn't been tested against measurement."], "values": {"unscreened_plasma_energy_of_free_electrons_eV": 3.31, "least_unscreened_plasma_energy_over_polarisations_eV": 2.74, "polarisation_of_plasmon_and_onset": "across c", "lowest_plasmon_eV": 22.81, "interband_onset_eV": null, "reflectance_percent": {"450 nm": 63, "550 nm": 60, "633 nm": 60, "650 nm": 60}, "permittivity_at_633_nm": {"ε1": 9.4, "ε2": 37}, "interband_ε2": {"0.5 eV": 44, "0.75 eV": 41, "1 eV": 41, "1.25 eV": 40, "1.5 eV": 39, "2 eV": 36, "3 eV": 21, "5 eV": 20}, "colour_CIELAB": {"L*": 82, "a*": 0, "b*": -2, "C*": 2}, "sunlight_absorbed_by_an_opaque_piece_percent": 40, "daylight_through_a_10_nm_film_percent": 11, "width_of_hyperbolic_range_eV": 0.0, "absorption_of_a_small_sphere_in_water_um2_per_um3": {"400 to 700 nm": 8.5, "700 to 1350 nm": 2.9}, "mean_interband_ε2_from_800_to_2500_nm": 41}, "structure": {"cell": {"a": 4.954, "c": 8.072}, "sites": [["Ta", "1a", 0, 0, 0], ["V", "1b", "1/3", "2/3", 0.0621], ["V", "1b", "1/3", "2/3", 0.5612], ["V", "3d", 0.164, 0.836, 0.3142], ["V", "3d", 0.5026, 0.4974, 0.8093], ["W", "1a", 0, 0, 0.6219], ["W", "1c", "2/3", "1/3", 0.1235], ["W", "1c", "2/3", "1/3", 0.5011]], "relaxed_in": "r²SCAN", "starting_structure": "a calculated one from the Alexandria database"}, "ground_state": {"method": "r²SCAN", "program": "dft", "energy_above_hull_meV_per_atom": 26, "magnetic_order": "none"}, "notes_on_the_results": {"notes": ["The free electrons' plasma energy is 3.31 eV (3.6 across c and 2.7 along c). The plasmon is given for light polarised across c, where the crystal conducts best. That polarisation's ε₁ first rises through zero at 0.49 eV, but with an ε₂ of 60 that is too damped to count as a plasmon. The lowest zero that is sharp, or has little loss, is the plasmon at 22.81 eV.", "Up to 8 eV, the mean ε₂ of the transitions between bands has a local peak of 24 at 4.7 eV. For light polarised across c, the ε₂ of the transitions between bands is already over 1 at 0.3 eV, the lowest energy that is looked at, so no onset is given. A clear window, in which it stays under 1 just above the plasmon, is looked for only where the plasmon lies under 5 eV.", "The absorption of a small sphere of it in water has no strong, clear peak between 0.5 and 5 eV, but rises to 25 μm² per μm³ by 5 eV. The sphere's plasmon needs ε₁ near −3.5 and a small ε₂.", "From 2.47 eV to 2.66 eV, ε₁ is negative for one polarisation and positive for another, and that is the widest of several such stretches. But to count as hyperbolic it has to be larger in size than ε₂ in both, and no such range is 0.05 eV wide. Within that stretch it comes nearest at 2.57 eV, where ε is −3.5 + 34i across c and 3.5 + 32i along c."]}, "run_times": {"this_property": ["r²SCAN single point with independent-particle optics (12 atoms, 450 k-points, 196 bands, k·p interpolation between the k-points): 3.1 min on 4 vCPUs (AMD EPYC)."]}}